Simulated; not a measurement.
{"material": "P-4m2 InGaAs₂(100) [zincblende (110)] on P2₁/c XeF₃(010)", "family": "junctions of semiconductors and insulators", "design": {"substrate": "XeF3", "film": "InGaAs2", "fit": 1}, "method": "One abrupt interface between two stoichiometric slabs in vacuum, at 0 K, with the film strained to the substrate. Indices are on the axes of each space group's standard setting. Each crystal was relaxed beforehand in r²SCAN+rVV10 in VASP. The learned potential PET-MAD ranked its faces and endings, and with D3 chose the arrangement, and but for magnetic metals and some other magnets set the film's thinning and inner displacements and each slab's far face, which DFT holds as they are. r²SCAN+rVV10 in our DFT code (PAW, 480 eV, dipole correction) relaxed up to 6 Å on each side of the interface, and the same atoms of each slab alone, for up to three pairs of endings. The values are those of the pair with the highest work of separation less the cost of its two cuts, which is the potential's less what the bare slabs gain in DFT. Band edges are those of the unstrained bulk crystals in HSE06, plus any spin–orbit shift from r²SCAN in VASP, lined up by the atoms' potentials in each slab's middle, and followed to the interface along any field there.", "check_against_measurements": {"summary": "The valence offsets were compared with published measurements on 103 pairs, whatever face was measured, and the conduction offsets on 40, many of them derived from measured gaps. They were 0.91 and 0.93 eV off (root mean square). Half of the valence offsets were within 0.38 eV, but 19 missed by over 1 eV, and the worst by 3.9 eV. Sorted afterwards, those with a face that is said to be made neutral by a partly filled plane, or with a warning of a field, did no better than predicting no change, and those with a gap of over 6 eV were about 1.2 eV off. The work and the dipole are unchecked. About a fifth of the library was added after this comparison: most of its magnets, ordered alloys and semimetals, every crystal of over 24 atoms, and those with Pr, Nd or a noble gas.", "properties": {"valence offset": {"bar": "missed, with a mean error in a change of 0.92 eV, against a bar of 0.35 and 1.76 for predicting no change", "least_change_taken_as_resolved": "0.95 eV"}, "conduction offset": {"bar": "missed, with a mean error in a change of 0.70 eV, against a bar of 0.35 and 1.42 for predicting no change", "least_change_taken_as_resolved": "0.95 eV"}}}, "warnings": ["Under this face, InGaAs₂'s ordered cell has planes with unlike shares of In and Ga, where a random alloy's are alike. So its bare levels and the values belong to this ordering and ending, and needn't be the alloy's.", "InGaAs₂ is a small ordered cell, which stands for a crystal whose mixed atoms are usually disordered. Its gap and band edges may differ from a random one's by a few tenths of an eV.", "Nothing tests how far the two crystals would react in time, or whether this interface could be grown. Other faces, endings or oxygen contents can give very different values."], "caution": "Some of these results are doubtful; see the notes after them.", "substrate": {"formula": "XeF3", "space_group": "P2_1/c", "lattice_lengths_A": [6.26, 7.213, 6.157], "face": "(010)", "cells_in_the_ending": 1, "outer_planes_before_relaxing": "F, F₂ at 0.7 Å, Xe₂ at 1.4 Å, F₂ at 2.1 Å", "on_the_relaxed_bare_face": "each element's outermost atom lies at a depth of 0.0 Å for F and 1.3 Å for Xe", "hse06_gap_eV": 4.23, "r2scan_rvv10_gap_without_spin_orbit_coupling_eV": 3.42, "spin_orbit_coupling_included": true, "bare_ionisation_energy_eV": 8.98, "bare_electron_affinity_eV": 4.75}, "film": {"formula": "InGaAs2", "space_group": "P-4m2", "lattice_lengths_A": [4.129, 4.129, 5.929], "face": "(100)", "cells_in_the_ending": 1, "outer_planes_before_relaxing": "InAs, GaAs at 2.1 Å", "on_the_relaxed_bare_face": "each element's outermost atom lies at a depth of 0.0 Å for As, 0.6 Å for In and 2.1 Å for Ga", "note": "The lattice lengths are the unstrained crystal's, and the bare levels the strained film's.", "hse06_gap_eV": 0.56, "r2scan_rvv10_gap_without_spin_orbit_coupling_eV": 0.33, "spin_orbit_coupling_included": true, "bare_ionisation_energy_eV": 5.03, "bare_electron_affinity_eV": 4.47}, "fit": "3 cells of InGaAs₂(100) on 2 of XeF₃(010), with [001] along [001], in 77.0 Å² and 152 atoms; the film is strained by +5.0% and −0.1% in the plane and −1.6% along its normal", "values": {"valence_offset_eV": 3.17, "conduction_offset_eV": -0.51, "work_of_separation_J_per_m2": 1.78, "shortest_distance_across_A": 1.78, "interface_dipole_eV": -0.79, "alignment": "straddling (type I), with the lower conduction edge in InGaAs₂ and the higher valence edge in InGaAs₂"}, "standard_errors": {}, "definitions": {"valence_offset_eV": "The film's valence edge less the substrate's.", "conduction_offset_eV": "The film's conduction edge less the substrate's.", "work_of_separation_J_per_m2": "The energy to part the interface into two relaxed slabs, with the film still strained.", "shortest_distance_across_A": "The shortest distance between an atom of the substrate and one of the film.", "interface_dipole_eV": "How far joining raises the film's levels against the substrate's, from where a common vacuum level puts them."}, "search": ["the learned potential PET-MAD, with D3's dispersion, relaxed 32 placings of 2 pairs of endings, and has a work of separation of 1.62 J/m² for this one", "XeF₃ ends, before relaxing and in one cell of its face, in F, F₂ at 0.7 Å, Xe₂ at 1.4 Å, F₂ at 2.1 Å", "InGaAs₂ ends, before relaxing and in one cell of its face, in InAs, GaAs at 2.1 Å", "InGaAs₂'s indices are on its ordered cell's axes, and its (100) is the (110) face of its parent zincblende"], "other_endings": ["in the same DFT with InGaAs₂ ending in GaAs, InAs at 2.1 Å, which ranks 0.94 J/m² behind: valence offset +2.65 eV, conduction offset −1.02 eV, dipole −1.09 eV and work of separation 0.84 J/m², with a bare ionisation energy of 5.24 eV for InGaAs₂ and As–F nearest across (its joined cell's furthest atom, of F, moved 1.66 Å; less sure, for a rearranged joined cell and the start of a reaction or of mixing)"], "bonding": "shortest distance across 1.78 Å (As–F, the film's atom first); contacts within 1.17 times their covalent radii and 0.7 Å of both atoms' shortest: As–F 1.3 per nm² at 1.78 Å, In–F 7.8 per nm² at 2.01–2.28 Å", "structure": {"cell_A": [[6.157, 0.0, 0.0], [-0.513, 12.51, 0.0], [0.0, 0.0, 56.0]], "symbols": "F F F Xe Xe F F F F F F Xe Xe F F F F F F Xe Xe F F F F F F Xe Xe F F F F F F Xe Xe F F F F F F Xe Xe F F F F F F Xe Xe F F F F F F Xe Xe F F F F F F Xe Xe F F F F F F Xe Xe F F F Ga As In As Ga As In As Ga As In As Ga As In As Ga As In As Ga As In As Ga As In As Ga As In As Ga As In As Ga As In As Ga As In As Ga As In As Ga As In As Ga As In As Ga As In As Ga As In As Ga As In As Ga As In As", "substrate_atoms": 80, "positions_from_the_learned_potential_A": [[1.81, 2.01, 6.92], [-0.01, 4.45, 7.48], [4.08, 6.3, 7.55], [5.63, 12.48, 8.32], [2.84, 3.12, 8.25], [1.83, 0.0, 9.09], [5.83, 1.75, 9.12], [3.88, 4.24, 9.59], [0.79, 4.19, 10.57], [2.81, 1.79, 11.23], [4.41, 12.5, 11.3], [2.8, 6.23, 11.98], [6.0, 3.11, 12.0], [0.95, 6.22, 12.67], [3.05, 4.43, 12.74], [5.07, 2.02, 13.43], [1.99, 2.02, 14.26], [-0.03, 4.43, 14.94], [4.03, 6.22, 15.02], [0.0, 0.0, 15.64], [2.95, 3.13, 15.64], [1.87, 0.03, 16.27], [5.93, 1.83, 16.35], [3.91, 4.24, 17.03], [0.83, 4.24, 17.86], [2.85, 1.83, 18.55], [4.95, 0.03, 18.62], [2.85, 6.29, 19.34], [-0.07, 3.18, 19.33], [1.01, 6.37, 20.06], [3.05, 4.43, 20.02], [5.21, 2.13, 20.85], [2.42, 1.74, 21.63], [5.31, 5.2, 21.74], [3.12, 6.53, 22.24], [5.53, 12.4, 23.0], [2.7, 3.34, 22.86], [0.55, 10.77, 25.66], [0.97, 0.84, 24.62], [2.95, 4.81, 24.32], [1.56, 8.27, 6.92], [-0.27, 10.71, 7.48], [4.33, 0.05, 7.55], [5.89, 6.22, 8.32], [2.59, 9.38, 8.25], [1.57, 6.26, 9.09], [5.57, 8.0, 9.12], [3.62, 10.49, 9.59], [0.53, 10.45, 10.57], [2.56, 8.04, 11.23], [4.67, 6.24, 11.3], [2.55, 12.49, 11.98], [5.75, 9.36, 12.0], [0.69, 12.48, 12.67], [2.79, 10.68, 12.74], [4.81, 8.27, 13.43], [1.73, 8.27, 14.26], [-0.28, 10.68, 14.94], [3.77, 12.48, 15.02], [-0.26, 6.26, 15.64], [2.69, 9.38, 15.64], [1.61, 6.29, 16.27], [5.67, 8.08, 16.35], [3.65, 10.49, 17.03], [0.57, 10.49, 17.86], [2.59, 8.08, 18.55], [4.69, 6.29, 18.62], [2.55, 12.5, 19.22], [5.71, 9.43, 19.26], [1.19, 0.0, 19.88], [2.69, 10.65, 19.92], [4.67, 8.39, 20.66], [0.63, 9.67, 22.21], [4.41, 9.28, 23.56], [4.55, 11.56, 21.53], [5.67, 6.55, 23.09], [2.53, 9.4, 22.87], [0.29, 4.06, 25.06], [0.24, 7.91, 24.8], [3.91, 11.09, 25.5], [5.18, 2.43, 48.33], [0.05, 4.55, 49.08], [1.61, 4.49, 46.91], [3.33, 2.44, 46.74], [4.8, 2.42, 44.72], [-0.02, 4.52, 44.78], [1.63, 4.48, 42.72], [3.35, 2.43, 42.72], [4.79, 2.4, 40.69], [-0.05, 4.51, 40.69], [1.63, 4.48, 38.65], [3.35, 2.43, 38.65], [4.79, 2.4, 36.62], [-0.05, 4.51, 36.62], [1.63, 4.48, 34.59], [3.35, 2.43, 34.59], [4.79, 2.4, 32.56], [-0.05, 4.51, 32.56], [1.55, 4.47, 30.43], [3.35, 2.47, 30.55], [4.66, 2.45, 28.44], [-0.1, 4.52, 28.37], [1.8, 4.4, 26.33], [3.41, 2.27, 26.38], [4.84, 10.77, 48.33], [0.22, 0.38, 49.08], [1.78, 0.32, 46.91], [2.98, 10.78, 46.74], [4.46, 10.76, 44.72], [0.15, 0.35, 44.78], [1.8, 0.31, 42.72], [3.01, 10.77, 42.72], [4.45, 10.74, 40.69], [0.12, 0.34, 40.69], [1.8, 0.31, 38.65], [3.01, 10.77, 38.65], [4.45, 10.74, 36.62], [0.12, 0.34, 36.62], [1.8, 0.31, 34.59], [3.01, 10.77, 34.59], [4.45, 10.74, 32.56], [0.12, 0.34, 32.56], [1.82, 0.35, 30.51], [2.96, 10.74, 30.61], [4.64, 10.73, 28.78], [0.06, 0.39, 28.55], [1.73, 0.19, 26.54], [3.02, 10.77, 26.99], [5.01, 6.6, 48.33], [-0.13, 8.72, 49.08], [1.43, 8.66, 46.91], [3.16, 6.61, 46.74], [4.63, 6.59, 44.72], [-0.19, 8.69, 44.78], [1.46, 8.65, 42.72], [3.18, 6.6, 42.72], [4.62, 6.57, 40.69], [-0.22, 8.68, 40.69], [1.46, 8.65, 38.65], [3.18, 6.6, 38.65], [4.62, 6.57, 36.62], [-0.22, 8.68, 36.62], [1.46, 8.65, 34.59], [3.18, 6.6, 34.59], [4.62, 6.57, 32.56], [-0.22, 8.68, 32.56], [1.48, 8.56, 30.51], [3.19, 6.55, 30.54], [4.51, 6.55, 28.39], [-0.23, 8.64, 28.52], [1.29, 8.79, 26.35], [3.11, 6.72, 26.38]], "relaxed_positions_A": [[1.81, 2.01, 6.92], [-0.01, 4.45, 7.48], [4.08, 6.3, 7.55], [5.63, 12.48, 8.32], [2.84, 3.12, 8.25], [1.83, 0.0, 9.09], [5.83, 1.75, 9.12], [3.88, 4.24, 9.59], [0.79, 4.19, 10.57], [2.81, 1.79, 11.23], [4.41, 12.5, 11.3], [2.8, 6.23, 11.98], [6.0, 3.11, 12.0], [0.95, 6.22, 12.67], [3.05, 4.43, 12.74], [5.07, 2.02, 13.43], [1.99, 2.02, 14.26], [-0.03, 4.43, 14.94], [4.03, 6.22, 15.02], [0.0, 0.0, 15.64], [2.95, 3.13, 15.64], [1.87, 0.03, 16.27], [5.93, 1.83, 16.35], [3.91, 4.24, 17.03], [0.83, 4.24, 17.86], [2.85, 1.83, 18.55], [4.95, 0.03, 18.62], [2.82, 6.23, 19.19], [-0.13, 3.16, 19.26], [0.96, 6.3, 19.81], [3.07, 4.36, 19.7], [5.09, 2.07, 20.67], [2.93, 1.09, 22.54], [5.35, 5.12, 22.06], [2.12, 5.0, 22.06], [5.5, 12.44, 23.14], [2.55, 3.07, 22.34], [0.45, 10.73, 25.7], [0.87, 0.83, 24.76], [3.55, 5.12, 24.37], [1.56, 8.27, 6.92], [-0.27, 10.71, 7.48], [4.33, 0.05, 7.55], [5.89, 6.22, 8.32], [2.59, 9.38, 8.25], [1.57, 6.26, 9.09], [5.57, 8.0, 9.12], [3.62, 10.49, 9.59], [0.53, 10.45, 10.57], [2.56, 8.04, 11.23], [4.67, 6.24, 11.3], [2.55, 12.49, 11.98], [5.75, 9.36, 12.0], [0.69, 12.48, 12.67], [2.79, 10.68, 12.74], [4.81, 8.27, 13.43], [1.73, 8.27, 14.26], [-0.28, 10.68, 14.94], [3.77, 12.48, 15.02], [-0.26, 6.26, 15.64], [2.69, 9.38, 15.64], [1.61, 6.29, 16.27], [5.67, 8.08, 16.35], [3.65, 10.49, 17.03], [0.57, 10.49, 17.86], [2.59, 8.08, 18.55], [4.69, 6.29, 18.62], [2.57, 12.51, 19.26], [5.71, 9.43, 19.25], [1.25, 0.11, 19.93], [2.68, 10.68, 19.94], [4.69, 8.34, 20.61], [0.73, 9.61, 22.16], [4.47, 9.23, 23.53], [4.57, 11.63, 21.58], [5.9, 6.47, 23.36], [2.61, 9.42, 22.85], [0.75, 3.92, 24.86], [0.4, 7.98, 24.77], [3.8, 10.87, 25.6], [5.16, 2.56, 48.54], [0.02, 4.69, 49.29], [1.58, 4.62, 47.12], [3.3, 2.57, 46.95], [4.78, 2.55, 44.93], [-0.05, 4.66, 44.99], [1.61, 4.61, 42.93], [3.33, 2.56, 42.93], [4.76, 2.54, 40.9], [-0.07, 4.64, 40.9], [1.61, 4.61, 38.86], [3.33, 2.56, 38.86], [4.76, 2.54, 36.83], [-0.07, 4.64, 36.83], [1.61, 4.61, 34.8], [3.33, 2.56, 34.8], [4.76, 2.54, 32.77], [-0.07, 4.64, 32.77], [1.47, 4.63, 30.62], [3.36, 2.64, 30.65], [4.49, 2.13, 28.48], [0.15, 4.97, 28.35], [2.5, 4.18, 25.82], [3.72, 1.93, 26.22], [4.81, 10.9, 48.54], [0.19, 0.52, 49.29], [1.75, 0.45, 47.12], [2.96, 10.91, 46.95], [4.44, 10.89, 44.93], [0.12, 0.49, 44.99], [1.78, 0.44, 42.93], [2.98, 10.9, 42.93], [4.42, 10.88, 40.9], [0.1, 0.47, 40.9], [1.78, 0.44, 38.86], [2.98, 10.9, 38.86], [4.42, 10.88, 36.83], [0.1, 0.47, 36.83], [1.78, 0.44, 34.8], [2.98, 10.9, 34.8], [4.42, 10.88, 32.77], [0.1, 0.47, 32.77], [1.8, 0.49, 30.73], [2.91, 10.88, 30.8], [4.53, 10.84, 28.95], [0.13, 0.42, 28.69], [1.76, 0.14, 26.64], [2.94, 10.65, 27.13], [4.98, 6.73, 48.54], [-0.15, 8.86, 49.29], [1.41, 8.79, 47.12], [3.13, 6.74, 46.95], [4.61, 6.72, 44.93], [-0.22, 8.83, 44.99], [1.43, 8.78, 42.93], [3.16, 6.73, 42.93], [4.59, 6.71, 40.9], [-0.25, 8.81, 40.9], [1.43, 8.78, 38.86], [3.16, 6.73, 38.86], [4.59, 6.71, 36.83], [-0.25, 8.81, 36.83], [1.43, 8.78, 34.8], [3.16, 6.73, 34.8], [4.59, 6.71, 32.77], [-0.25, 8.81, 32.77], [1.4, 8.7, 30.7], [3.1, 6.67, 30.87], [4.37, 6.59, 28.79], [-0.44, 8.73, 28.75], [1.08, 8.81, 26.63], [2.13, 6.28, 27.34]], "largest_force_eV_per_A": 0.052}, "notes_on_the_results": {"warnings": ["The joined cell has rearranged, moving an atom of F in XeF₃ by 3.0 Å and an atom of In in InGaAs₂ by 1.3 Å, and another search could end elsewhere.", "The crystals have begun to react or mix, and the values include that. These atoms have lost at least half of their shortest bonds to their own crystal, and are bonded to the other: 3 F of XeF₃ (from Xe to In) and 1 F of XeF₃ (from Xe to As).", "XeF₃ relaxed to a volume 11% under that of the measured structure from which it started.", "This crystal is an adduct of XeF₂ and XeF₄ molecules, and has no trivalent xenon."]}, "run_times": ["structure search with the learned potential PET-MAD and D3 (152 atoms): 460 s on 16 vCPUs (AMD EPYC).", "r²SCAN+rVV10 potentials and edges of a bulk crystal in our DFT code, 2 runs (4 to 16 atoms): 6 to 9 s each on 16 vCPUs (AMD EPYC).", "HSE06 band edges of a bulk crystal in our DFT code, 2 runs (4 to 16 atoms): 7 to 10 s each on 16 vCPUs (AMD EPYC).", "r²SCAN+rVV10 relaxation of a slab in our DFT code, 6 runs (72 to 152 atoms): 113 to 3,718 s each on 16 vCPUs (Intel Xeon).", "r²SCAN+rVV10 single point of a slab in our DFT code, 5 runs (72 to 152 atoms): 85 to 240 s each on 16 vCPUs (Intel Xeon)."]}